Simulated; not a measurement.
{"formula": "La5Ru3Al2", "space_group": "I2_13", "property": "Mössbauer parameters", "of": {"nucleus": "99Ru"}, "method": {"name": "r²SCAN", "program": "dft", "known_error": "In our tests its isomer shifts missed 11 measured ones by 0.06 mm/s on average, of a range of 1.9."}, "notes": ["The parameters are for atoms at rest. Velocities are for the γ ray of 89.4 keV. The coupling is eQVzz, for the excited level's tabulated quadrupole moment Q of +231 mb (Stone, IAEA, INDC(NDS)-0833, 2021).", "The isomer shift is against Ru metal, from the density at the nucleus by a straight line that is fitted to the measured shifts of 11 sites. Four of those are complex ions, which we calculated in salts of our own choice. We haven't compared this nucleus's calculated couplings with measured ones."], "values": {"sites": {"Ru": {"isomer_shift_mm_per_s": 0.05, "quadrupole_coupling_mm_per_s": -1.24, "Vzz_1e21_V_per_m2": -16.1, "asymmetry": 0.78, "Vzz_axis": "at 37° to its shortest bond (to Al)"}}}, "structure": {"cell": {"a": 9.952}, "sites": [["La", "8a", 0.1049, 0.1049, 0.1049], ["La", "12b", 0.4405, 0, 0.25], ["Ru", "12b", 0.8655, 0, 0.25], ["Al", "8a", 0.2924, 0.2924, 0.2924]], "relaxed_in": "r²SCAN", "starting_structure": "a calculated one from the Materials Project"}, "ground_state": {"method": "r²SCAN", "program": "dft", "energy_above_hull_meV_per_atom": 0, "magnetic_order": "none"}, "notes_on_the_results": {"notes": ["By Löwdin's projections, Ru's d orbitals hold 7.54 electrons, and dxy + dx²−y² − (dxz + dyz)/2 − dz² is +0.04, with z along the axis of Vzz. These counts move charge from anions to cations, so they compare only between sites with like neighbours, and to about 0.03 electron. A positive imbalance makes Vzz more positive, but uneven p orbitals, which aren't counted, often outweigh it."]}, "run_times": {"this_property": ["r²SCAN single point with electric field gradients, 2 runs (20 atoms): 14 s (6×6×6 k-mesh) and 25 s (8×8×8 k-mesh) on 16 vCPUs (AMD EPYC).", "r²SCAN single point (20 atoms, 6×6×6 k-mesh): 19 s on 16 vCPUs (AMD EPYC).", "Together these used 15 vCPU-minutes."]}}